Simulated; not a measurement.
{"formula": "FeScO3", "space_group": "P6_3/mmc", "property": "effective masses", "method": {"name": "r²SCAN+U without spin–orbit coupling or phonons, as the bare bands' conductivity masses, averaged over each edge's carriers at 300 K", "program": "The DFT code and BoltzTraP2 26.3.1", "known_error": "We have no test on magnets, whose masses depend strongly on the functional and the U."}, "notes": ["A carrier's mass is the harmonic mean over directions.", "The distance to the next band is the least at one k-point, among the states within 0.1 eV of the edge.", "The masses are averaged over magnetic domains.", "The moments are held in their order, which a real crystal may have lost at 300 K. Another order, even of nearly the same energy, can halve or double a heavy mass.", "Values are capped at 50 mₑ. A heavier mass is only rough, and the interpolation's noise can make it far too light.", "The magnetic cell is 4 times as large as the crystal's primitive cell. That folds the bands, so the next band can be the same one, brought from another wavevector.", "These masses can depend strongly on the U, and with the same U two codes differed by a quarter in one of our tests. Real carriers in such a crystal may hop as small polarons, which are left out.", "The remaining notes are on the crystal's structure and ground state.", "Another structure of this formula, one from the Materials Project in space group P6_3cm, lies 10 meV per atom below the crystal.", "In our tests on oxides, the gap in r²SCAN with a U missed measured ones by 0.5 eV on average, and was about as often too wide as too narrow.", "r²SCAN+U can choose the wrong magnetic order, or give one to a crystal that really has none."], "caution": "The crystal's structure or ground state is in some doubt; see the notes after the results.", "values": {"electron_mass_mₑ": 2.9, "electron_masses_by_direction_mₑ": {"in the ab plane": 2.0, "along c": "over 50"}, "electron_density_of_states_mass_mₑ": 5.1, "effective_density_of_conduction_states_at_300_K_per_cm3": 2.9e+20, "distance_to_the_next_conduction_band_of_its_spin_eV": 0.0, "hole_mass_mₑ": 2.8, "hole_masses_by_direction_mₑ": {"in the ab plane": 4.0, "along c": 1.8}, "hole_density_of_states_mass_mₑ": 5.3, "effective_density_of_valence_states_at_300_K_per_cm3": 3.1e+20, "distance_to_the_next_valence_band_of_its_spin_eV": 0.0}, "structure": {"cell": {"a": 3.309, "c": 11.898}, "sites": [["Fe", "2c", "1/3", "2/3", 0.25], ["Sc", "2a", 0, 0, 0], ["O", "2b", 0, 0, 0.25], ["O", "4f", "1/3", "2/3", 0.0823]], "relaxed_in": "r²SCAN+U (U = 2.5 eV on Fe)", "starting_structure": "a calculated one from the Alexandria database"}, "ground_state": {"method": "r²SCAN+U", "program": "dft", "energy_above_hull_meV_per_atom": 33, "magnetic_order": "antiferromagnetic"}, "notes_on_the_results": {"notes": ["Electrons: 1.97 mₑ in the ab plane and 110 along c, with a harmonic mean of 2.92. Their density-of-states mass, with all bands and valleys, is 5.11 mₑ. At the edge's own wavevector, the next band of its spin lies 0.02 eV higher. Among the states within 0.1 eV of the edge, that vertical distance falls to zero.", "The remaining notes are on the crystal's structure and ground state.", "A non-collinear magnetic order, of which none was calculated, is likely to be lower.", "In its magnetic order, a distortion shifts atoms by up to 0.02 Å, which is averaged out in the structure that is given."]}, "run_times": {"this_property": ["r²SCAN+U single point with band energies, 9 runs (40 atoms, 144 k-points, spin-polarised): from 49 s (bands at 1 k-point) to 3.2 min (bands at 160 k-points) on 16 vCPUs (AMD EPYC), summing to 20 min.", "BoltzTraP2, band interpolation and Boltzmann transport (40 atoms, 20 bands, 670 irreducible k-points): 16 s on 4 vCPUs (Intel Xeon).", "Together these used 5.3 vCPU-hours."]}}